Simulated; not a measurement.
{"formula": "Mg3Pt3CuZn2", "space_group": "P-62m", "property": "orbital make-up of the electronic states", "method": {"name": "r²SCAN, with Löwdin's projections of the states", "program": "our DFT code", "known_error": "In our tests on 61 crystals, our DFT code and VASP agreed within 0.05 eV on a centre and 1 point on a share nine times in ten, but another choice of orbitals often changes a share by 10 to 60% of itself, and typically moves a centre by 0.1 eV, or by 0.3 for an early metal's d and 0.7 for a metal's p."}, "notes": ["Our DFT code projects the states on free atoms' orbitals, made orthogonal by Löwdin's method, and our own script averages over energy, so counts and shares are approximate.", "A shell's centre is the mean energy of the middle 80% of its filled states, over all its element's atoms, and its marks are the means around their 10% and 90% points. Its count includes its share of the bonds, so a formally empty shell has one too.", "In our tests against measurement (in arXiv:1505.05245 and arXiv:2007.11150), r²SCAN put the d states of Zn and Cd 1.6 to 3.2 eV too high.", "Energies are from the Fermi level, and states are counted down to −12 eV, or −17 for Zn 3d. A shell may have gaps between its marks, so its centre is a mean and needn't be a level. Weight in a distant band can pull a mark far out, and the centre too.", "Densities of states are of both spins, and are converged to about 5%, except beside narrow peaks and in dips. Those at the Fermi level are averaged over about 0.1 eV, so beside a steep edge they take in its tail.", "These states are calculated without spin–orbit coupling, which would split Pt 5d."], "caution": "Some of these results are doubtful; see the notes after them.", "structure": {"cell": {"a": 7.364, "c": 2.832}, "sites": [["Mg", "3f", 0.2913, 0, 0], ["Pt", "3g", 0.6305, 0, 0.5], ["Cu", "1b", 0, 0, 0.5], ["Zn", "2c", "1/3", "2/3", 0]], "relaxed_in": "r²SCAN", "starting_structure": "a calculated one from the Alexandria database"}, "values": {"filled_shells": {"Pt 5d": {"electrons_per_atom": 9.3, "centre_eV": -3.47, "lower_mark_eV": -5.3, "upper_mark_eV": -1.9}, "Cu 3d": {"electrons_per_atom": 9.9, "centre_eV": -3.22, "lower_mark_eV": -4.3, "upper_mark_eV": -2.2}, "Zn 3d": {"electrons_per_atom": 10.0, "centre_eV": -7.61, "lower_mark_eV": -7.9, "upper_mark_eV": -7.0}}, "states_at_the_fermi_level_per_eV_per_atom": 0.26, "mean_states_per_eV_per_atom_in_ranges_from_the_fermi_level": {"−1.5 to 0 eV": 0.29, "−0.3 to 0 eV": 0.23, "0 to 0.3 eV": 0.26, "0 to 1.5 eV": 0.25}, "shares_at_the_fermi_level_percent": {"Pt 5d": 21, "Cu 3d": 2, "the rest": 76}, "states_at_the_fermi_level_per_eV_per_atom_of_its_element": {"Pt 5d": 0.17, "Cu 3d": 0.054, "Zn 3d": 0.006}}, "ground_state": {"method": "r²SCAN", "program": "our DFT code", "energy_above_hull_meV_per_atom": 77, "magnetic_order": "none"}, "notes_on_the_results": {"notes": ["Within 1.5 eV of the Fermi level the density of states, per eV and atom and averaged over about 0.1 eV, is highest (0.35) at the lower end of that range. Within 1.5 eV of the Fermi level it is lowest (0.21) at +0.55 eV.", "The rest of the states lies in shells that aren't named, such as most elements' outer s, or in no orbital, as between the atoms. At the Fermi level it is so large that the named shells are a poor description. Most metals' empty p shells aren't projected on, so their neighbours' counts and shares take in part of that weight."]}, "run_times": {"this_property": ["Our DFT code, r²SCAN single point with density of states (9 atoms, 468 k-points, 2,783-point k-mesh for the density of states): 31 s on 16 vCPUs (Intel Xeon)."]}}